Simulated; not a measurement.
{"formula": "Ho4NiGa12", "space_group": "Im-3m", "property": "optical response and colour of a metal", "method": {"name": "r²SCAN", "program": "our DFT code", "known_error": "In our tests on 21 metals, its reflectance near 633 nm missed the measured one by 4 percentage points in the median, but by 19 to 28 in copper, TiN and AuAl₂, and in an earlier test by 38 in VN."}, "notes": ["The spectrum is that of independent particles, without local fields or spin–orbit coupling. The free electrons' damping isn't calculated, but taken as 0.1 eV. The transitions between bands are smeared by 0.1 eV, and their lifetimes, which would smooth peaks and dips, are left out.", "A reflectance is a flat surface's at normal incidence, and the colour is that of its mirror reflection in daylight. They and ε are means over polarisations. The film is free-standing and has that mean ε, and the sunlight is AM1.5G. The sphere is far smaller than the wavelength, and a value for a range is a mean over photon energy. The dip is the lowest clear local minimum from 390 to 750 nm, and its place is only rough.", "The 4f electrons of Ho are held in the core, so every transition from or to them is missing.", "The lowest plasmon is taken as the first energy at which ε₁ rises through zero with an ε₂ under 2, or under 5 if that zero is sharp. The strongest peak of energy loss can lie far higher. Over 8 eV ε₁ often grazes zero, so the plasmon can be many eV wide, and another zero could have counted. Its energy hasn't been tested against measurement.", "The remaining notes are on the crystal's structure and ground state.", "Ho is calculated as trivalent, with its 4f electrons held in the core, so their moment and levels are left out. Its PAW file is pslibrary's, regenerated with an added f projector that was set by agreement with VASP."], "values": {"unscreened_plasma_energy_of_free_electrons_eV": 3.49, "lowest_plasmon_eV": 14.55, "interband_onset_eV": null, "reflectance_percent": {"450 nm": 65, "550 nm": 66, "633 nm": 64, "650 nm": 64}, "permittivity_at_633_nm": {"ε1": -5.0, "ε2": 33}, "dip_in_reflectance": {"wavelength_nm": 700, "reflectance_percent": 63}, "interband_ε2": {"0.5 eV": 130, "0.75 eV": 70, "1 eV": 59, "1.25 eV": 51, "1.5 eV": 37, "2 eV": 32, "3 eV": 18, "5 eV": 7.3}, "plasmonic_quality_−ε1/ε2_at_633_nm": 0.15, "colour_CIELAB": {"L*": 85, "a*": -1, "b*": 0, "C*": 1}, "sunlight_absorbed_by_an_opaque_piece_percent": 32, "daylight_through_a_10_nm_film_percent": 13, "absorption_of_a_small_sphere_in_water_um2_per_um3": {"400 to 700 nm": 10, "700 to 1350 nm": 3.4}, "mean_interband_ε2_from_800_to_2500_nm": 64}, "structure": {"cell": {"a": 8.475}, "sites": [["Ho", "8c", 0.25, 0.25, 0.25], ["Ni", "2a", 0, 0, 0], ["Ga", "12d", 0.25, 0, 0.5], ["Ga", "12e", 0.2878, 0, 0]], "relaxed_in": "r²SCAN", "starting_structure": "a calculated one from the Materials Project"}, "ground_state": {"method": "r²SCAN", "program": "our DFT code", "energy_above_hull_meV_per_atom": 4, "magnetic_order_without_4f_moments": "none"}, "notes_on_the_results": {"notes": ["With the transitions between bands, the lowest plasmon lies at 14.55 eV, where the mean ε₁ rises through zero and ε₂, with the free electrons' part, is 0.17.", "The mean ε₂ of the transitions between bands is already over 1 at 0.3 eV, the lowest energy that is looked at, so no onset is given. A clear window, in which it stays under 1 just above the plasmon, is looked for only where the plasmon lies under 5 eV.", "The absorption of a small sphere of it in water has no strong, clear peak between 0.5 and 5 eV, but rises to 73 μm² per μm³ by 5 eV. The sphere's plasmon needs ε₁ near −3.5 and a small ε₂."]}, "run_times": {"this_property": ["Our DFT code, r²SCAN single point with independent-particle optics (17 atoms, 6×6×6 k-mesh, 224 bands, k·p interpolation between the k-points): 1.7 min on 4 vCPUs (AMD EPYC)."]}}